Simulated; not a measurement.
{"material": "amorphous SiO₂/largely crystalline HfO₂ with an oxide layer of 75% Ti and 25% Te", "family": "dipole layers between amorphous silica and largely crystalline hafnia", "design": {"dopant": "Ti", "codopant": "Te", "share": 25}, "added_cations_1e14_per_cm2": {"Te": 1.81, "Ti": 5.44}, "method": "Learned potentials made this structure. NEP89 quenched the two films, and PET-MAD relaxed them, and then, with every mass set to 25 u, melted the middle of the stack at 5000 K, held it at 3200 K for 4.5 ps, cooled it to 1400 K in 9 ps and then to 100 K, and relaxed it. r²SCAN at 500 eV (PAW, Γ point, dipole correction) then relaxed it for up to 12 steps, towards 0.12 eV/Å. Atoms tagged 0 stayed where the potentials put them, and those tagged 2 moved as one body. The undoped stacks' and crystalline oxides' values were calculated beforehand in the DFT code, with the same PAW files. A threshold shift is the vacuum step of a blank, which is the same stack with a layer of HfO₂, less this stack's.", "check_against_measurements": "This method missed its check: for six elements, differences between mean shifts were 0.32 V off, where 0.25 was allowed and predicting no change gives 0.44. That supports a large change's direction, and not its size. The other quantities are unchecked. No measured shift was compared for Te. Measured with Ti alone, in other stacks: about +0.25 V for 1 nm of its oxide (Maeng et al., Applied Physics Letters 96, 082905, 2010).", "limits": "There is no silicon channel, gate metal or fixed charge, and the layer was put at the interface by hand. The potentials have no explicit long-range electrostatics. PET-MAD's energies favour large dipoles more than r²SCAN's do, so it probably exaggerates differences between layers. The slab's free faces can set its gap. The melt's height is fixed by an assumed volume for each oxide, which the added thickness mostly repeats.", "note": "This is one small glass. Its step scatters from glass to glass by 0.6 to 1.2 V, depending on the layer, so only the mean of many is a prediction. A state's shares are as the DFT code divides it among the atoms, and another division would give other shares.", "zero_of_the_shifts": "The blank only adds HfO₂ to HfO₂, which should shift nothing, yet its vacuum step lies 0.26 ± 0.05 V from that of the stack with no layer, for an unknown cause. So the zero of these shifts is unsure by about that much, and those from the blank were mostly more negative than the measured ones.", "threshold_shift_of_all_cells_V": {"mean": -0.373, "standard_error": 0.063, "cells": 126, "mean_from_the_stack_with_no_layer": -0.104}, "r2SCAN": {"vacuum_step_hafnia_less_silica_eV": -0.342, "slab_gap_eV": 2.69, "highest_filled_state_shares": {"O": 0.95, "Si": 0.0, "Hf": 0.04, "Ti": 0.0, "Te": 0.0}, "lowest_empty_state_shares": {"O": 0.18, "Si": 0.01, "Hf": 0.0, "Ti": 0.78, "Te": 0.02}, "threshold_shift_V": -1.178, "largest_force_left_eV_per_angstrom": 0.098, "dopants": {"Te": {"effective_coordination_number": 3.03, "oxygen_bond_angstrom": 1.897, "share_of_its_oxygens_on_Si": 0.17, "share_of_its_oxygens_on_Hf": 0.17}, "Ti": {"effective_coordination_number": 4.35, "oxygen_bond_angstrom": 1.864, "share_of_its_oxygens_on_Si": 0.38, "share_of_its_oxygens_on_Hf": 0.38}}, "Si_O_Si_bridges": 41, "oxygens_on_one_Si": 14, "O_O_bonds": 0}, "structure_from_the_learned_potentials": {"cell_angstrom": [10.5, 10.5, 29.0], "elements": "O Si O Si O O O Si O O Si Si O O Si Si O Si O Si O O O O O O Si O O Si Si O Si O O O O O O O O O Si O Si Si Si Si O O O O O O O O Si Si O O O O Si Si O O Si O O O O Si O O Hf O Hf O O O O O O O Hf Hf O Hf O O O O O O O O O O O Hf O Hf O O O Hf Hf O Hf O Hf O O O O Hf O O O O O Hf Hf Hf O Hf O Hf O O O O O Hf Hf O Hf Hf Hf O Hf O Hf O O O O O Ti Ti Ti O O O O Ti Ti O O O O Te O Te O O O Ti", "tags": "100110101110011100010110001110011100100000011001011110001000101100111110121121111111111222122111222222212111222122212121222111112221211222211122111111111111111111111111", "positions_angstrom": [[5.877, 1.038, 12.65], [8.084, 5.656, 6.602], [2.458, 1.23, 7.799], [10.357, 2.035, 12.561], [4.362, 6.197, 9.884], [4.621, 7.228, 5.508], [2.273, 3.004, 9.892], [8.967, 0.831, 7.187], [4.302, 7.231, 12.3], [10.139, 7.691, 18.082], [2.654, 2.022, 11.128], [7.81, 8.662, 6.804], [7.625, 8.585, 8.437], [5.964, 8.339, 10.548], [10.327, 0.027, 15.031], [6.762, 9.346, 9.554], [8.011, 5.58, 8.231], [2.859, 3.557, 5.77], [8.404, 7.239, 6.276], [9.238, 4.466, 14.285], [5.014, 1.647, 7.245], [7.907, 8.371, 16.087], [8.552, 4.914, 10.611], [6.356, 9.006, 6.172], [0.539, 3.223, 7.967], [4.599, 8.04, 7.971], [5.626, 2.179, 11.494], [6.358, 6.046, 11.695], [7.857, 7.576, 13.293], [5.016, 5.669, 5.922], [3.93, 6.607, 8.397], [7.893, 10.327, 10.287], [1.24, 7.402, 9.182], [10.134, 3.467, 13.313], [9.648, 1.973, 6.238], [4.716, 5.544, 7.499], [9.483, 1.846, 11.126], [10.43, 6.488, 8.955], [6.643, 5.344, 5.838], [5.637, 10.237, 8.761], [2.336, 6.854, 8.155], [2.965, 3.714, 7.381], [6.07, 1.26, 8.392], [6.579, 3.441, 11.781], [5.201, 6.965, 10.985], [10.417, 3.417, 6.448], [4.815, 8.59, 6.442], [7.62, 10.007, 16.306], [9.85, 0.458, 8.481], [0.011, 10.169, 10.956], [6.908, 0.254, 15.035], [1.454, 2.049, 12.206], [9.163, 0.158, 16.236], [3.967, 4.629, 5.175], [7.546, 1.38, 7.745], [0.984, 8.976, 9.046], [5.585, 0.222, 14.087], [3.644, 0.997, 6.656], [3.87, 9.921, 6.226], [9.304, 4.615, 6.218], [4.055, 2.566, 11.709], [1.226, 3.705, 5.466], [8.918, 6.122, 9.546], [7.445, 4.785, 11.802], [8.76, 9.914, 6.399], [3.258, 1.998, 5.41], [9.399, 0.512, 10.115], [1.308, 0.411, 15.581], [5.9, 1.956, 9.875], [8.052, 4.917, 13.271], [9.998, 0.89, 13.661], [2.073, 2.758, 8.333], [1.426, 2.439, 20.157], [3.104, 9.027, 22.004], [9.886, 7.43, 15.97], [8.29, 7.577, 20.26], [1.351, 7.913, 22.289], [3.121, 9.946, 18.01], [1.079, 10.416, 19.481], [8.672, 7.434, 10.55], [1.369, 7.672, 20.157], [9.826, 2.838, 18.267], [4.776, 2.45, 20.082], [1.082, 5.249, 19.598], [3.13, 1.077, 19.381], [3.15, 6.03, 19.733], [5.005, 10.457, 19.677], [10.102, 10.5, 23.392], [8.351, 4.097, 23.818], [4.85, 4.097, 23.825], [8.482, 5.997, 16.7], [8.353, 1.291, 23.767], [1.354, 9.351, 23.816], [4.864, 7.683, 20.126], [5.937, 6.461, 14.901], [8.418, 5.204, 19.224], [10.101, 9.027, 22.003], [8.35, 9.349, 23.818], [4.851, 6.54, 23.768], [3.103, 5.247, 23.394], [10.099, 1.25, 21.807], [3.104, 10.496, 23.395], [1.349, 6.541, 23.761], [8.298, 2.364, 20.3], [1.348, 1.293, 23.764], [9.991, 1.275, 19.716], [9.944, 6.511, 19.715], [6.412, 7.467, 18.133], [6.602, 10.498, 23.394], [3.104, 3.777, 22.003], [8.35, 2.662, 22.292], [8.54, 0.006, 19.426], [6.598, 3.778, 22.005], [3.103, 1.25, 21.812], [4.852, 9.348, 23.821], [1.244, 3.591, 18.396], [6.596, 6.501, 21.812], [2.57, 7.17, 14.31], [6.599, 9.029, 22.002], [3.149, 4.347, 18.483], [10.101, 6.499, 21.808], [8.35, 7.912, 22.292], [6.6, 5.246, 23.396], [1.454, 8.736, 18.455], [0.947, 4.505, 16.579], [8.248, 3.922, 17.5], [4.597, 8.334, 16.345], [4.926, 8.922, 18.37], [1.354, 4.099, 23.818], [3.103, 6.5, 21.81], [4.855, 1.291, 23.77], [1.912, 1.809, 17.764], [8.353, 6.538, 23.762], [5.022, 3.541, 18.392], [6.683, 6.324, 19.759], [10.103, 3.775, 22.003], [4.852, 7.91, 22.293], [1.353, 2.661, 22.291], [10.103, 5.247, 23.391], [4.246, 1.83, 17.607], [6.843, 1.014, 19.552], [0.256, 7.129, 12.471], [4.851, 2.66, 22.295], [6.6, 1.252, 21.81], [6.888, 2.539, 18.138], [5.05, 5.125, 19.831], [3.127, 7.344, 18.21], [8.669, 3.647, 15.559], [2.178, 7.569, 12.621], [6.005, 7.456, 13.464], [2.958, 1.23, 16.187], [10.129, 8.945, 14.577], [2.822, 0.529, 10.508], [10.064, 5.823, 14.719], [6.636, 10.167, 17.621], [1.711, 9.606, 10.638], [3.138, 7.374, 16.106], [5.518, 9.142, 13.663], [2.874, 2.862, 15.351], [6.306, 4.942, 17.395], [2.079, 9.293, 12.474], [2.109, 4.564, 15.11], [3.455, 5.503, 16.065], [9.28, 8.276, 12.266], [4.262, 0.64, 14.925], [1.385, 8.026, 16.437], [2.05, 7.519, 10.625], [6.803, 6.625, 16.545]]}, "structure_after_r2SCAN": {"cell_angstrom": [10.5, 10.5, 29.0], "elements": "O Si O Si O O O Si O O Si Si O O Si Si O Si O Si O O O O O O Si O O Si Si O Si O O O O O O O O O Si O Si Si Si Si O O O O O O O O Si Si O O O O Si Si O O Si O O O O Si O O Hf O Hf O O O O O O O Hf Hf O Hf O O O O O O O O O O O Hf O Hf O O O Hf Hf O Hf O Hf O O O O Hf O O O O O Hf Hf Hf O Hf O Hf O O O O O Hf Hf O Hf Hf Hf O Hf O Hf O O O O O Ti Ti Ti O O O O Ti Ti O O O O Te O Te O O O Ti", "tags": "100110101110011100010110001110011100100000011001011110001000101100111110121121111111111222122111222222212111222122212121222111112221211222211122111111111111111111111111", "positions_angstrom": [[5.886, 1.005, 12.561], [8.084, 5.656, 6.602], [2.458, 1.23, 7.799], [10.353, 2.009, 12.501], [4.369, 6.171, 9.869], [4.621, 7.228, 5.508], [2.274, 2.99, 9.89], [8.967, 0.831, 7.187], [4.314, 7.203, 12.268], [10.09, 7.621, 17.889], [2.667, 1.998, 11.118], [7.81, 8.662, 6.804], [7.625, 8.585, 8.437], [5.959, 8.329, 10.524], [10.31, -0.047, 14.902], [6.766, 9.346, 9.554], [8.011, 5.58, 8.231], [2.859, 3.557, 5.77], [8.404, 7.239, 6.276], [9.245, 4.407, 14.211], [5.014, 1.647, 7.245], [7.859, 8.297, 15.909], [8.58, 4.882, 10.584], [6.356, 9.006, 6.172], [0.539, 3.223, 7.967], [4.599, 8.04, 7.971], [5.613, 2.177, 11.46], [6.377, 6.025, 11.636], [7.925, 7.451, 13.249], [5.016, 5.669, 5.922], [3.93, 6.607, 8.397], [7.9, 10.324, 10.281], [1.236, 7.404, 9.17], [10.16, 3.443, 13.235], [9.648, 1.973, 6.238], [4.716, 5.544, 7.499], [9.479, 1.861, 11.071], [10.43, 6.488, 8.955], [6.643, 5.344, 5.838], [5.637, 10.237, 8.761], [2.336, 6.854, 8.155], [2.965, 3.714, 7.381], [6.07, 1.26, 8.392], [6.567, 3.432, 11.733], [5.205, 6.952, 10.959], [10.417, 3.417, 6.448], [4.815, 8.59, 6.442], [7.61, 9.924, 16.163], [9.85, 0.458, 8.481], [0.042, 10.199, 10.946], [6.957, 0.239, 14.902], [1.455, 1.998, 12.175], [9.174, 0.033, 16.133], [3.967, 4.629, 5.175], [7.546, 1.38, 7.745], [0.984, 8.976, 9.046], [5.625, 0.155, 13.973], [3.644, 0.997, 6.656], [3.87, 9.921, 6.226], [9.304, 4.615, 6.218], [4.05, 2.575, 11.706], [1.226, 3.705, 5.466], [8.918, 6.119, 9.546], [7.454, 4.755, 11.755], [8.76, 9.914, 6.399], [3.258, 1.998, 5.41], [9.404, 0.508, 10.104], [1.297, 0.279, 15.428], [5.872, 1.974, 9.843], [8.036, 4.852, 13.227], [9.952, 0.861, 13.577], [2.073, 2.758, 8.333], [1.372, 2.326, 19.934], [3.04, 8.9, 21.786], [9.844, 7.352, 15.815], [8.221, 7.455, 20.044], [1.288, 7.786, 22.072], [3.082, 9.846, 17.785], [1.025, 10.309, 19.255], [8.634, 7.415, 10.524], [1.324, 7.563, 19.939], [9.789, 2.742, 18.066], [4.709, 2.34, 19.878], [1.006, 5.144, 19.352], [3.077, 0.971, 19.191], [3.08, 5.92, 19.536], [4.942, 10.344, 19.48], [10.039, 10.373, 23.175], [8.287, 3.971, 23.601], [4.786, 3.97, 23.608], [8.459, 5.914, 16.549], [8.29, 1.165, 23.55], [1.291, 9.225, 23.599], [4.789, 7.562, 19.908], [5.932, 6.32, 14.768], [8.385, 5.089, 19.054], [10.038, 8.9, 21.786], [8.287, 9.222, 23.601], [4.788, 6.413, 23.551], [3.04, 5.12, 23.177], [10.035, 1.123, 21.59], [3.04, 10.37, 23.178], [1.285, 6.414, 23.544], [8.238, 2.259, 20.068], [1.284, 1.166, 23.547], [9.934, 1.163, 19.509], [9.885, 6.42, 19.517], [6.409, 7.425, 17.972], [6.539, 10.371, 23.177], [3.041, 3.651, 21.786], [8.287, 2.535, 22.075], [8.482, -0.102, 19.215], [6.534, 3.652, 21.787], [3.04, 1.124, 21.595], [4.789, 9.221, 23.604], [1.204, 3.482, 18.174], [6.533, 6.374, 21.595], [2.497, 6.958, 14.179], [6.536, 8.902, 21.785], [3.094, 4.255, 18.28], [10.038, 6.373, 21.591], [8.287, 7.786, 22.075], [6.537, 5.12, 23.179], [1.406, 8.634, 18.243], [0.969, 4.305, 16.303], [8.199, 3.803, 17.377], [4.566, 8.175, 16.149], [4.879, 8.818, 18.181], [1.291, 3.972, 23.601], [3.04, 6.374, 21.593], [4.792, 1.164, 23.553], [1.881, 1.701, 17.557], [8.29, 6.412, 23.545], [4.954, 3.455, 18.216], [6.619, 6.196, 19.546], [10.039, 3.649, 21.786], [4.788, 7.784, 22.076], [1.29, 2.535, 22.073], [10.039, 5.12, 23.174], [4.205, 1.721, 17.428], [6.788, 0.906, 19.354], [0.243, 7.12, 12.341], [4.787, 2.533, 22.078], [6.537, 1.126, 21.593], [6.81, 2.446, 17.932], [4.973, 5.009, 19.669], [3.078, 7.233, 18.004], [8.656, 3.559, 15.448], [2.166, 7.516, 12.545], [6.062, 7.375, 13.394], [2.958, 1.088, 16.044], [10.088, 8.883, 14.39], [2.87, 0.513, 10.493], [10.085, 5.756, 14.6], [6.587, 10.084, 17.438], [1.735, 9.606, 10.638], [3.108, 7.206, 15.964], [5.634, 9.088, 13.526], [2.912, 2.695, 15.126], [6.272, 4.914, 17.328], [2.093, 9.255, 12.463], [2.173, 4.39, 14.882], [3.472, 5.335, 15.883], [9.277, 8.277, 12.247], [4.29, 0.491, 14.807], [1.353, 7.917, 16.237], [2.086, 7.512, 10.581], [6.785, 6.543, 16.414]]}, "run_times": ["melt and quench of 2 cells with the learned potential PET-MAD, 64 runs (168 atoms): 2,744 to 5,994 s each on 4 vCPUs (AMD EPYC, Intel Xeon).", "r²SCAN relaxation, 128 runs (168 atoms): 97 to 1,153 s each on 16 vCPUs (AMD EPYC, Intel Xeon).", "HSE06 single point, 4 runs (168 atoms): 422 to 689 s each on 16 vCPUs (AMD EPYC, Intel Xeon)."]}